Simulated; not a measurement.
{"formula": "LuB4", "space_group": "P4/mbm", "property": "Seebeck coefficient against doping and temperature", "of": {"carriers": "holes"}, "method": {"name": "Boltzmann equation at a constant relaxation time, on r²SCAN's bands with spin–orbit coupling", "program": "The DFT code and BoltzTraP2 26.3.1", "known_error": "In our tests on six undoped semimetals at 300 K, it had the wrong sign in four, and missed the measured coefficients by 9 to 177 μV/K. In later tests with the DFT code on ScAs and WSi₂, whose bands overlap by over 1 eV, it had the right signs, and missed their small coefficients by up to 7 μV/K. Our only test on a doped crystal whose bands overlap by over 0.1 eV in r²SCAN was Cu₃SbSe₄, which is really a semiconductor, and there it missed measured coefficients by up to 340 μV/K."}, "notes": ["Each mass is that of one parabolic band with as many holes and the same conductivity or Seebeck coefficient. Those are of the holes alone, and count the undoped crystal's own among them.", "The values without an axis are for grains of all orientations side by side.", "While one sign of carrier conducts, the coefficient depends on how the relaxation time changes with energy, and not on its length. The second set of values has scattering in proportion to the density of states, which in doped crystals missed measurements by more, nearly always falling short, and sometimes had the wrong sign. Among undoped semimetals it had the measured sign in CoSi, NbP, NbAs, TaAs and ScAs, but on r²SCAN's bands not in Fe₂VAl.", "Doping only moves the Fermi level in the static crystal's bands, which is crude at 10²¹ per cm³. Phonon drag and polarons are left out, and whether the crystal can be so doped or so heated isn't calculated."], "caution": "Some of these results are doubtful; see the notes after them.", "structure": {"cell": {"a": 7.015, "c": 3.962}, "sites": [["Lu", "4g", 0.1804, 0.6804, 0], ["B", "4e", 0, 0, 0.2023], ["B", "4h", 0.4131, 0.9131, 0.5], ["B", "8j", 0.0386, 0.1769, 0.5]], "relaxed_in": "r²SCAN", "starting_structure": "a calculated one from the Materials Project"}, "values": {"seebeck_coefficient_microvolt_per_K": null}, "ground_state": {"method": "r²SCAN", "program": "dft", "energy_above_hull_meV_per_atom": 0, "magnetic_order": "none"}, "notes_on_the_results": {"notes": ["The interpolation misses further points by about 13 meV, which is more than our check allows. So the figures are only a guide, and aren't counted as this crystal's values.", "The undoped crystal's own electrons and holes change the coefficient by 10 μV/K or more up to 10²¹ per cm³ at 300 K, up to 10²¹ at 600 K and up to 10²¹ at 900 K, and the second set's often at heavier doping and lower temperature too. Those values hang on the overlap, and on giving electrons and holes the same relaxation time. r²SCAN can close a real gap.", "The bands have an overlap of 0.99 eV, against an overlap of 0.98 eV without spin–orbit coupling. A narrow gap or an overlap can change much with the method, and these results with it.", "Within 0.3 eV of their top, the valence bands have maxima at a point near k = (0, 0, 0.27) (2 valleys) and at a point near k = (0, 0, 0.27) (2 valleys, 0.02 eV lower). Here k is in the reciprocal axes of the conventional cell. Valleys with a barrier of under 15 meV between them count as one.", "BoltzTraP2 interpolated the bands from 653 k-points that symmetry leaves distinct, and misses further points in and around the overlap by about 13 meV.", "If the real crystal has a gap, even HSE06 may leave it too narrow or closed, since the structure was relaxed without one, which can move the bonds that set it.", "The undoped values hang on the overlap, and the coefficient above all on the assumption that electrons and holes have the same relaxation time.", "The highest power factor is sought among the dopings of 10¹⁷ to 10²¹ per cm³ that give the coefficient the carriers' own sign, and leave the Fermi level within 0.5 eV of the overlap. At 300, 600 and 900 K it is still rising at one of those limits. At 300, 600 and 900 K its coefficient is under 100 μV/K in size, so the carriers' own conduction of heat would leave a poor thermoelectric."]}, "run_times": {"this_property": ["r²SCAN+SOC single point with band energies, 6 runs (20 atoms, 252 k-points): from 28 s (bands at 33 k-points) to 69 s (bands at 130 k-points) on 16 vCPUs (Intel Xeon), summing to 5.9 min.", "BoltzTraP2, band interpolation and Boltzmann transport (20 atoms, 8 bands, 653 irreducible k-points): 13 s on 4 vCPUs (AMD EPYC).", "BoltzTraP2, band interpolation and search for valleys (20 atoms, 8 bands, 653 irreducible k-points): 12 s on 4 vCPUs (AMD EPYC).", "Together these used 96 vCPU-minutes."]}}